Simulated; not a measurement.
{"fragment": "O2", "formula": "O2", "covered_by": "(Cp)*, 3 in the cell, or 1.9 a nm²", "abbreviations": {"Cp": "cyclopentadienyl, C5H5"}, "face": "Ru(0001)", "about": "Part of a network of reactions for the thermal atomic layer deposition of Ru on itself. The slab was cut from the crystal at rev-vdW-DF2's lattice (a = 2.711, c = 4.276 Å), and is 6.4 Å thick, with its lowest 50% of atoms held. In rev-vdW-DF2's tests of this slab with Cl, CO and an adatom, a finer k-mesh than the energies' moved an energy of adsorption by up to 0.01 eV (0.5%), a wider cell (where the site was the same) by 0.01 eV (0.6%), and more held layers by 0.07 eV (3.3%), where the percentages are of those energies' mean size.", "method": "Plane-wave PAW DFT in our DFT code. rev-vdW-DF2 made the structures and vibrations, from starts that learned potentials proposed, and r²SCAN+rVV10, optB88-vdW and RPBE are single points on those structures. optB88-vdW is close kin to rev-vdW-DF2, so their agreement shows little. RPBE has no dispersion, so it binds large fragments too weakly, to the slab and to each other. A star marks what is adsorbed. Energies are electronic, with no zero-point energy unless they say so. PET-MAD ran with D3 dispersion. The slab is Ru100, with its lowest 50 atoms held, in a cell of 1.59 nm² by 22.5 Å, with a dipole correction. Its k-mesh is 2×2 shifted for structures and 3×3 shifted for energies, which are extrapolated from a Gaussian smearing of 0.2 eV. Each energy had a search for lower electronic states. rev-vdW-DF2's also tested for a magnet, and the other methods have spin only where it found one. In a bond or a structure the slab's atoms are marked (s) and the layer's (l), and z is from the slab's highest atom under the layer alone. Atoms count as bonded within 1.22 times the sum of their covalent radii plus 0.1 Å, and hollows of different stacking aren't told apart. Wavenumbers are with the slab held still, so by the reduced mass the stretch of a bond to one of its atoms is too low, by up to about half where that atom is much the lighter. The layer is held still too, so the stretch of a heavy atom's bond to one of its light atoms can be several times too low. The layer's copies are spectators, and whatever the equation names is added to them. Every structure has that same count, which stay whole on the slab but are arranged anew, and its energy is taken against the layer alone, as its own search arranged it, which needn't be the lowest way. What is added can squeeze the spectators into the rest of a small cell, which can cost more than on a wide face at this coverage. Only a metal atom that is added, bare or in a complex, may bond to spectators, and not if one of its ligands is their like. Any other bond to one counts as another species, and so as another step. Whether such a layer would form, or last at a process's temperature, isn't tested here.", "the_layer_alone_in_rev-vdW-DF2": {"copies_by_their_bonds": {"C to 1 Ru (×5)": 3}}, "known_errors": ["Against 9 binding energies of H, O and small molecules on Ru, Rh and Ir, derived from measurements, the mean absolute error was 0.33 eV (29% of the mean size) in rev-vdW-DF2, 0.49 (43%) in r²SCAN+rVV10, 0.33 (29%) in optB88-vdW and 0.29 (25%) in RPBE. In rev-vdW-DF2, all of them were too strong. RPBE's error is mostly that of NH₃ and two alkanes, which it binds too weakly or not at all. In rev-vdW-DF2, 7 differences between them of over 0.2 eV (0.61 on average) were 25% off, and 100% had the right sign. So rev-vdW-DF2 missed our pass mark (0.2 eV and 25%, with differences under 50% off and 85% right in sign). Trends between faces are barely tested. No measured case had a halogen, a precursor or a large ligand, or was on Mo or a compound.", "That check is of clean faces. Among spectators only two values were checked, water's binding among O on Ru and CO's barrier to burning among O on Rh (with 0.44 of a layer, against the measured 0.5), and the mean absolute error was 0.18 eV (20% of the mean size) in rev-vdW-DF2, 0.33 (37%) in r²SCAN+rVV10, 0.18 (21%) in optB88-vdW and 0.27 (30%) in RPBE. These are too few for a pass.", "A lower arrangement may exist. A fragment that is no step's reactant has seldom had such a start.", "Of 161 random states and tops on covered faces, a search twice as long from another seed found one lower by over 0.1 eV for 29 (18%), by 1.12 eV at most, and only a higher one for 25. It found one for 1 of the 2 that had none.", "In 14 random cases with no spin in the narrower cells, VASP's r²SCAN+rVV10 gave the saddles' heights over their two ends within 0.008 eV of this program's on average (1.0% of their mean size), and 0.04 eV at worst."], "search": "The learned potential PET-MAD relaxed 56 starts, and then 32 changes to the lowest. The starts brought the free molecule down onto the layer or into a hole in it, or took its poses from the clean face, so a lower form may lie behind a barrier. Some were set aside, as it broke up (4 starts). Another learned potential relaxed the lowest again. DFT relaxed 4 of the proposed structures.", "reaction": "O2(g) → O2*", "its_energy_eV": {"covered": {"rev-vdW-DF2": -2.4, "r²SCAN+rVV10": -2.36, "optB88-vdW": -2.45, "RPBE": -1.56, "range": "0.89 eV, 41% of their mean size (0.09 eV without RPBE)", "signs": "agree"}}, "in_rev-vdW-DF2": {"bonded": "O to 1 Ru (×2)", "bonds_to_the_slab_Å": {"O1–Ru(s)": [1.97], "O2–Ru(s)": [1.97]}, "own_bonds_Å": {"O1–O2": 1.45}, "bader_charge_e": -0.9, "bader_charges_e": {"O1": -0.45, "O2": -0.46}, "work_function_eV": {"the_layer_alone": 3.97, "with_it": 4.16}, "wavenumbers_cm-1": "86 151 226 404 497 601", "to_the_nearest_spectators_Å": ["O2–H(l) 2.33", "O1–H(l) 2.63", "O2–H(l) 2.65"], "structure_Å": "O1 0.00 0.00 1.85; O2 -1.45 0.13 1.86; Ru(s) 0.59 0.01 -0.03; Ru(s) -2.04 0.01 -0.02; H(l) -2.13 -2.01 2.47; H(l) 2.54 -0.11 2.52; H(l) -2.54 2.46 2.49"}, "notes": ["So that value says nothing of the layer's effect, and isn't given."], "doubts": ["Some of these results are doubtful; see the notes after them."], "notes_on_the_results": {"doubts": ["In rev-vdW-DF2 3 of 4 starts of O2* didn't stay as they were. The lowest of those became 2 O*, 2.99 eV below the given state, which may be short-lived."]}, "run_times": ["a search for a fragment's layers with the learned potential PET-MAD (180 atoms): 3,117 s on 16 vCPUs (AMD EPYC).", "anneals by molecular dynamics, and relaxations with a learned potential, and not DFT (130 atoms): 112 s on one shared H100.", "relaxations with a learned potential, and not DFT, 2 runs (130 to 132 atoms): 1 to 2 s each on one shared H100.", "rev-vdW-DF2 relaxation of a slab in our DFT code, 8 runs (130 to 132 atoms): 353 to 2,018 s each on 16 vCPUs (AMD EPYC, Intel Xeon).", "rev-vdW-DF2 single point on a slab in our DFT code, with a search for lower electronic states, 4 runs (130 to 132 atoms): 76 to 1,208 s each on 16 vCPUs (AMD EPYC).", "a search for a fragment's poses with the learned potential PET-MAD (102 atoms): 189 s on 16 vCPUs (AMD EPYC).", "a search for a fragment's poses among spectators with the learned potential PET-MAD (132 atoms): 750 s on 16 vCPUs (Intel Xeon).", "r²SCAN+rVV10 single point on a slab in our DFT code, with a search for lower electronic states, 2 runs (130 to 132 atoms): 433 to 654 s each on 16 vCPUs (AMD EPYC, Intel Xeon).", "optB88-vdW single point on a slab in our DFT code, with a search for lower electronic states, 2 runs (130 to 132 atoms): 131 to 132 s each on 16 vCPUs (AMD EPYC).", "RPBE single point on a slab in our DFT code, with a search for lower electronic states, 2 runs (130 to 132 atoms): 98 to 126 s each on 16 vCPUs (AMD EPYC).", "rev-vdW-DF2 force constants of an adsorbate by finite differences in our DFT code (132 atoms): 733 s on 16 vCPUs (Intel Xeon)."]}